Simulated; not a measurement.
{"formula": "HfTa2P", "space_group": "Cmcm", "property": "electric field gradients and quadrupole couplings", "method": {"name": "r²SCAN", "program": "dft", "known_error": "In our tests on 74 crystals, 83 quadrupole couplings of various elements lay typically 10% from the measured ones, and within 25% four times in five, though small ones can be far off."}, "notes": ["The gradients are for atoms at rest. Vzz is the tensor's principal value of largest size. A coupling is the size of eQVzz/h, for the isotope's tabulated quadrupole moment Q (Stone, IAEA, INDC(NDS)-0833, 2021).", "Spin–orbit coupling is left out, which can move the gradients at and beside Hf and Ta. In our tests it moved some heavy elements' by next to nothing, and Bi's in Bi₂Se₃ by over half."], "caution": "Some of these results are doubtful; see the notes after them.", "structure": {"cell": {"a": 3.503, "b": 9.871, "c": 7.952}, "sites": [["Hf", "4c", 0, 0.0432, 0.25], ["Ta", "8f", 0, 0.3527, 0.0534], ["P", "4c", 0, 0.7553, 0.25]], "relaxed_in": "r²SCAN", "starting_structure": "a calculated one from the Alexandria database"}, "values": {"sites": {"Hf": {"Vzz_1e21_V_per_m2": 12.7, "asymmetry": 0.75, "Vzz_axis": "along b (towards a neighbouring P)", "isotope": "177Hf", "quadrupole_coupling_size_MHz": 1034, "highest_NQR_line_MHz": 208}, "Ta": {"Vzz_1e21_V_per_m2": -15.0, "asymmetry": 0.86, "isotope": "181Ta", "quadrupole_coupling_size_MHz": 1148, "highest_NQR_line_MHz": 226}, "P": {"Vzz_1e21_V_per_m2": 1.4, "asymmetry": 0.52}}}, "ground_state": {"method": "r²SCAN", "program": "dft", "energy_above_hull_meV_per_atom": 3, "magnetic_order": "none"}, "notes_on_the_results": {"notes": ["At Ta and P, a coarser mesh of k-points may change the gradient by up to a quarter, or by 0.04 × 10²¹ V/m² where it is small.", "Where the asymmetry is near 1, Vzz's sign and axis say little."]}, "run_times": {"this_property": ["r²SCAN single point with electric field gradients, 2 runs (8 atoms): 13 s (1,512 k-points) and 18 s (3,024 k-points) on 16 vCPUs (AMD EPYC)."]}}